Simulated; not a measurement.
{"material": "amorphous SiO₂/largely crystalline HfO₂ with an oxide layer of 50% Bi and 50% Zr", "family": "dipole layers between amorphous silica and largely crystalline hafnia", "design": {"dopant": "Bi", "codopant": "Zr", "share": 50}, "added_cations_1e14_per_cm2": {"Bi": 3.63, "Zr": 3.63}, "method": "Learned potentials made this structure. NEP89 quenched the two films, and PET-MAD relaxed them, and then, with every mass set to 25 u, melted the middle of the stack at 5000 K, held it at 3200 K for 4.5 ps, cooled it to 1400 K in 9 ps and then to 100 K, and relaxed it. r²SCAN at 500 eV (PAW, Γ point, dipole correction) then relaxed it for up to 12 steps, towards 0.12 eV/Å. Atoms tagged 0 stayed where the potentials put them, and those tagged 2 moved as one body. The undoped stacks' and crystalline oxides' values were calculated beforehand in the DFT code, with the same PAW files. A threshold shift is the vacuum step of a blank, which is the same stack with a layer of HfO₂, less this stack's.", "check_against_measurements": "This method missed its check: for six elements, differences between mean shifts were 0.32 V off, where 0.25 was allowed and predicting no change gives 0.44. That supports a large change's direction, and not its size. The other quantities are unchecked. No measured shift was compared for Bi. No measured shift was compared for Zr.", "limits": "There is no silicon channel, gate metal or fixed charge, and the layer was put at the interface by hand. The potentials have no explicit long-range electrostatics. PET-MAD's energies favour large dipoles more than r²SCAN's do, so it probably exaggerates differences between layers. The slab's free faces can set its gap. The melt's height is fixed by an assumed volume for each oxide, which the added thickness mostly repeats.", "note": "This is one small glass. Its step scatters from glass to glass by 0.6 to 1.2 V, depending on the layer, so only the mean of many is a prediction. A state's shares are as the DFT code divides it among the atoms, and another division would give other shares.", "zero_of_the_shifts": "The blank only adds HfO₂ to HfO₂, which should shift nothing, yet its vacuum step lies 0.26 ± 0.05 V from that of the stack with no layer, for an unknown cause. So the zero of these shifts is unsure by about that much, and those from the blank were mostly more negative than the measured ones.", "threshold_shift_of_all_cells_V": {"mean": -0.333, "standard_error": 0.068, "cells": 127, "mean_from_the_stack_with_no_layer": -0.069}, "r2SCAN": {"vacuum_step_hafnia_less_silica_eV": -0.753, "slab_gap_eV": 3.238, "highest_filled_state_shares": {"Si": 0.0, "O": 0.95, "Hf": 0.05, "Bi": 0.0, "Zr": 0.0}, "lowest_empty_state_shares": {"Si": 0.01, "O": 0.42, "Hf": 0.03, "Bi": 0.48, "Zr": 0.07}, "threshold_shift_V": -0.791, "largest_force_left_eV_per_angstrom": 0.097, "dopants": {"Bi": {"effective_coordination_number": 3.06, "oxygen_bond_angstrom": 2.117, "share_of_its_oxygens_on_Si": 0.33, "share_of_its_oxygens_on_Hf": 0.25}, "Zr": {"effective_coordination_number": 5.25, "oxygen_bond_angstrom": 2.086, "share_of_its_oxygens_on_Si": 0.17, "share_of_its_oxygens_on_Hf": 0.56}}, "Si_O_Si_bridges": 44, "oxygens_on_one_Si": 8, "O_O_bonds": 0}, "structure_from_the_learned_potentials": {"cell_angstrom": [10.5, 10.5, 29.0], "elements": "Si O Si Si Si O O O O Si O O Si O O O O O Si O O Si O O Si Si O Si O Si O O O O Si O O Si O Si O O O Si Si O Si Si Si O Si O O O Si O O O O O O O O Si O O O O O Si O O Hf O Hf O O O O O O Hf O O O Hf Hf O Hf O O Hf Hf Hf O O Hf O Hf O O Hf Hf Hf O Hf O O O Hf O O Hf Hf Hf O O O O O O Hf O O Hf O O O O O O O O O O Hf O O Hf Hf O O O O Bi Zr O O Zr O Bi O O O O O Zr O O O O O Bi O Bi Zr", "tags": "0000100111000100000111001101100111011011100001101100001110011011110010002212121222122121222221112111211221222211221221211221112222211111121111111111111111111111111111", "positions_angstrom": [[8.664, 9.329, 6.03], [10.185, 8.838, 5.97], [7.684, 6.596, 5.884], [7.259, 2.282, 8.309], [7.763, 7.688, 11.373], [2.057, 10.131, 5.951], [5.978, 1.662, 7.516], [3.05, 4.954, 11.857], [4.575, 6.861, 12.498], [2.769, 2.386, 8.898], [9.453, 3.037, 5.037], [3.985, 9.291, 7.427], [4.941, 5.082, 6.057], [10.322, 0.246, 9.125], [10.035, 4.465, 7.286], [1.264, 8.725, 8.015], [8.048, 9.364, 7.55], [1.68, 3.224, 8.083], [7.469, 8.053, 8.35], [5.084, 8.95, 14.265], [3.439, 7.874, 9.779], [3.502, 9.376, 10.616], [6.226, 5.941, 5.54], [8.746, 0.332, 5.42], [5.228, 4.364, 8.995], [4.595, 5.385, 11.834], [8.416, 2.32, 7.194], [9.336, 1.041, 10.158], [4.17, 3.157, 9.111], [5.539, 1.998, 5.97], [4.389, 0.881, 5.699], [0.278, 9.653, 13.454], [0.351, 8.729, 10.722], [7.877, 1.386, 9.53], [3.386, 0.126, 6.741], [2.06, 2.397, 10.384], [0.597, 4.678, 9.809], [2.026, 5.938, 5.904], [9.22, 0.127, 11.512], [5.621, 7.926, 13.128], [6.736, 3.7, 8.937], [6.88, 1.986, 5.047], [7.811, 8.13, 5.282], [4.512, 8.522, 8.728], [0.859, 4.606, 8.2], [9.937, 2.48, 10.617], [0.799, 3.361, 10.798], [1.22, 8.806, 6.394], [2.117, 4.557, 13.148], [5.131, 5.318, 10.294], [9.922, 4.499, 5.657], [8.8, 5.603, 5.261], [1.813, 5.718, 7.505], [5.887, 7.891, 8.209], [10.058, 9.292, 12.047], [0.855, 3.833, 12.349], [7.626, 6.088, 11.375], [4.932, 5.23, 7.66], [3.539, 5.602, 5.438], [2.235, 10.195, 10.035], [9.496, 1.606, 14.89], [0.9, 5.006, 5.14], [4.85, 9.778, 9.791], [0.902, 9.539, 9.4], [8.033, 8.147, 9.843], [8.977, 8.123, 12.362], [4.967, 3.49, 5.746], [1.839, 7.519, 5.651], [1.455, 2.837, 18.246], [8.409, 1.913, 5.623], [7.998, 6.759, 7.498], [3.024, 1.074, 7.984], [6.199, 5.218, 22.438], [7.311, 3.468, 22.147], [2.96, 1.282, 17.622], [10.032, 10.466, 21.95], [6.904, 10.4, 18.428], [7.642, 1.719, 23.961], [2.609, 5.729, 16.844], [4.833, 1.716, 23.913], [10.031, 3.461, 21.945], [3.535, 10.465, 23.536], [6.47, 3.735, 18.498], [2.063, 10.465, 22.144], [7.312, 10.47, 22.148], [1.406, 8.764, 18.43], [0.947, 1.715, 22.426], [1.461, 8.48, 16.305], [0.949, 8.716, 22.429], [2.391, 8.716, 23.959], [2.39, 1.718, 23.952], [8.787, 3.466, 23.534], [0.949, 5.214, 22.427], [8.15, 2.957, 19.56], [7.983, 5.067, 16.661], [6.7, 7.032, 13.921], [6.2, 8.72, 22.436], [8.325, 9.85, 15.697], [9.916, 6.689, 19.872], [8.638, 4.918, 19.561], [4.783, 10.468, 21.953], [4.469, 6.94, 19.918], [0.914, 6.384, 15.812], [8.786, 10.468, 23.536], [7.644, 5.217, 23.963], [0.015, 1.286, 18.304], [10.085, 1.716, 23.906], [4.833, 5.217, 23.912], [2.061, 6.966, 22.145], [6.197, 1.719, 22.437], [8.247, 7.484, 18.974], [9.597, 1.673, 19.967], [3.536, 6.965, 23.537], [3.533, 3.466, 23.536], [5.275, 0.065, 19.519], [10.03, 6.964, 21.946], [4.833, 8.715, 23.909], [7.027, 2.694, 15.056], [2.39, 5.215, 23.958], [7.046, 7.475, 16.72], [3.985, 1.857, 19.322], [8.789, 6.966, 23.537], [7.643, 8.722, 23.963], [2.935, 7.764, 19.096], [1.712, 4.837, 18.496], [5.121, 1.36, 13.736], [4.782, 6.966, 21.953], [10.085, 5.214, 23.902], [4.782, 3.466, 21.954], [2.062, 3.467, 22.141], [10.085, 8.711, 23.905], [0.83, 5.252, 20.269], [4.102, 10.176, 17.958], [5.563, 8.66, 20.229], [6.382, 1.884, 20.313], [7.153, 5.772, 18.317], [1.612, 0.198, 18.973], [7.311, 6.969, 22.153], [7.983, 9.058, 17.59], [4.957, 3.539, 19.808], [5.241, 6.463, 18.141], [0.104, 4.605, 16.19], [5.959, 5.385, 20.35], [3.458, 4.878, 19.478], [7.584, 0.804, 14.237], [8.054, 6.524, 15.2], [1.607, 5.833, 14.022], [0.47, 6.636, 18.093], [9.009, 3.412, 15.761], [1.215, 0.734, 16.411], [3.647, 10.471, 14.005], [9.746, 7.556, 15.42], [8.581, 4.811, 14.086], [5.567, 4.373, 12.725], [5.238, 5.05, 15.596], [6.463, 8.538, 11.877], [0.017, 9.84, 15.504], [9.916, 9.774, 17.744], [3.021, 3.564, 14.032], [3.567, 9.461, 12.182], [0.468, 8.404, 20.169], [8.933, 2.548, 17.662], [4.412, 6.797, 16.226], [4.051, 2.23, 16.313], [7.682, 4.256, 12.26], [4.868, 3.231, 14.813]]}, "structure_after_r2SCAN": {"cell_angstrom": [10.5, 10.5, 29.0], "elements": "Si O Si Si Si O O O O Si O O Si O O O O O Si O O Si O O Si Si O Si O Si O O O O Si O O Si O Si O O O Si Si O Si Si Si O Si O O O Si O O O O O O O O Si O O O O O Si O O Hf O Hf O O O O O O Hf O O O Hf Hf O Hf O O Hf Hf Hf O O Hf O Hf O O Hf Hf Hf O Hf O O O Hf O O Hf Hf Hf O O O O O O Hf O O Hf O O O O O O O O O O Hf O O Hf Hf O O O O Bi Zr O O Zr O Bi O O O O O Zr O O O O O Bi O Bi Zr", "tags": "0000100111000100000111001101100111011011100001101100001110011011110010002212121222122121222221112111211221222211221221211221112222211111121111111111111111111111111111", "positions_angstrom": [[8.664, 9.329, 6.03], [10.185, 8.838, 5.97], [7.684, 6.596, 5.884], [7.259, 2.282, 8.309], [7.712, 7.42, 11.293], [2.057, 10.131, 5.951], [5.978, 1.662, 7.516], [2.994, 4.619, 11.788], [4.419, 6.491, 12.641], [2.761, 2.373, 8.893], [9.453, 3.037, 5.037], [3.985, 9.291, 7.427], [4.941, 5.082, 6.057], [10.289, 0.187, 9.086], [10.035, 4.465, 7.286], [1.264, 8.725, 8.015], [8.048, 9.364, 7.55], [1.68, 3.224, 8.083], [7.469, 8.053, 8.35], [5.168, 8.637, 14.175], [3.422, 7.79, 9.696], [3.423, 9.22, 10.622], [6.226, 5.941, 5.54], [8.746, 0.332, 5.42], [5.213, 4.35, 8.988], [4.525, 5.09, 11.827], [8.416, 2.32, 7.194], [9.297, 0.962, 10.117], [4.161, 3.142, 9.108], [5.539, 1.998, 5.97], [4.389, 0.881, 5.699], [0.238, 9.335, 13.359], [0.249, 8.591, 10.626], [7.825, 1.327, 9.513], [3.386, 0.126, 6.741], [2.016, 2.306, 10.346], [0.587, 4.633, 9.81], [2.026, 5.938, 5.904], [9.219, 0.052, 11.475], [5.573, 7.546, 13.05], [6.732, 3.692, 8.942], [6.88, 1.986, 5.047], [7.811, 8.13, 5.282], [4.512, 8.522, 8.728], [0.859, 4.606, 8.2], [9.877, 2.426, 10.506], [0.753, 3.269, 10.741], [1.22, 8.806, 6.394], [2.068, 4.25, 13.096], [5.102, 5.272, 10.307], [9.922, 4.499, 5.657], [8.8, 5.603, 5.261], [1.813, 5.718, 7.505], [5.887, 7.891, 8.209], [9.967, 9.136, 11.955], [0.765, 3.606, 12.32], [7.832, 5.819, 11.238], [4.932, 5.23, 7.66], [3.539, 5.602, 5.438], [2.17, 10.103, 10.096], [9.342, 1.009, 14.817], [0.9, 5.006, 5.14], [4.772, 9.734, 9.854], [0.856, 9.482, 9.396], [8.035, 8.046, 9.83], [8.812, 8.059, 12.295], [4.967, 3.49, 5.746], [1.839, 7.519, 5.651], [1.267, 2.189, 18.079], [8.409, 1.913, 5.623], [7.998, 6.759, 7.498], [3.024, 1.074, 7.984], [5.863, 4.496, 22.244], [6.975, 2.746, 21.953], [2.764, 0.656, 17.439], [9.696, 9.744, 21.756], [6.68, 9.708, 18.249], [7.306, 0.997, 23.767], [2.434, 5.165, 16.705], [4.497, 0.994, 23.719], [9.695, 2.739, 21.752], [3.199, 9.744, 23.342], [6.271, 3.043, 18.36], [1.727, 9.743, 21.95], [6.977, 9.749, 21.954], [1.148, 8.134, 18.302], [0.612, 0.994, 22.233], [1.233, 7.918, 16.173], [0.613, 7.994, 22.235], [2.055, 7.995, 23.765], [2.054, 0.996, 23.759], [8.451, 2.744, 23.34], [0.613, 4.492, 22.234], [7.935, 2.296, 19.486], [7.84, 4.448, 16.589], [6.742, 6.644, 13.674], [5.864, 7.998, 22.242], [8.121, 9.303, 15.531], [9.663, 6.014, 19.684], [8.361, 4.271, 19.479], [4.447, 9.747, 21.759], [4.184, 6.249, 19.734], [0.712, 5.877, 15.723], [8.45, 9.746, 23.342], [7.308, 4.495, 23.77], [-0.18, 0.664, 18.188], [9.749, 0.995, 23.712], [4.498, 4.495, 23.718], [1.726, 6.244, 21.952], [5.861, 0.997, 22.243], [8.04, 6.81, 18.735], [9.394, 0.996, 19.842], [3.2, 6.243, 23.344], [3.197, 2.744, 23.342], [5.039, -0.635, 19.315], [9.694, 6.243, 21.752], [4.497, 7.994, 23.715], [6.874, 2.11, 15.004], [2.054, 4.494, 23.764], [6.745, 6.895, 16.524], [3.746, 1.156, 19.157], [8.453, 6.244, 23.343], [7.307, 8.0, 23.769], [2.696, 7.149, 18.929], [1.476, 4.187, 18.284], [4.913, 0.971, 13.559], [4.446, 6.244, 21.759], [9.749, 4.492, 23.709], [4.446, 2.744, 21.76], [1.726, 2.746, 21.947], [9.749, 7.989, 23.711], [0.557, 4.549, 20.049], [3.912, 9.541, 17.702], [5.29, 7.961, 20.039], [6.126, 1.168, 20.125], [6.898, 5.088, 18.194], [1.426, -0.44, 18.801], [6.975, 6.248, 21.959], [7.778, 8.414, 17.384], [4.707, 2.84, 19.624], [5.002, 5.812, 17.97], [-0.022, 4.018, 16.072], [5.674, 4.687, 20.163], [3.214, 4.184, 19.269], [7.421, 0.273, 14.094], [7.813, 5.892, 15.102], [1.569, 5.523, 13.961], [0.256, 6.024, 17.924], [8.871, 2.823, 15.678], [1.036, 0.163, 16.258], [3.566, 10.016, 14.031], [9.474, 6.947, 15.349], [8.418, 4.223, 13.971], [5.531, 4.024, 12.58], [5.249, 4.588, 15.427], [6.269, 8.078, 11.681], [-0.188, 9.337, 15.373], [9.703, 9.184, 17.581], [2.948, 3.236, 13.97], [3.412, 9.084, 12.184], [0.196, 7.739, 20.016], [8.774, 1.961, 17.574], [4.222, 6.246, 16.065], [3.885, 1.688, 16.174], [7.628, 3.932, 12.038], [4.762, 2.73, 14.738]]}, "run_times": ["melt and quench of 2 cells with the learned potential PET-MAD, 64 runs (166 atoms): 2,964 to 5,564 s each on 4 vCPUs (AMD EPYC).", "r²SCAN relaxation, 128 runs (166 atoms): 110 to 725 s each on 16 vCPUs (AMD EPYC, Intel Xeon).", "HSE06 single point, 4 runs (166 atoms): 494 to 808 s each on 16 vCPUs (AMD EPYC, Intel Xeon)."]}